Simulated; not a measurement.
{"formula": "La2Co4Ge3Sb", "space_group": "P4mm", "property": "Mössbauer parameters", "of": {"nucleus": "121Sb"}, "method": {"name": "r²SCAN", "program": "dft", "known_error": "In our tests its isomer shifts missed 16 measured ones by 0.5 mm/s on average, and its quadrupole couplings missed 83 measured ones of various elements, three of them Sb's, by 10% in the median."}, "notes": ["The parameters are for atoms at rest. Velocities are for the γ ray of 37.13 keV. The coupling is eQVzz, for the ground level's tabulated quadrupole moment Q of −543 mb (Stone, IAEA, INDC(NDS)-0833, 2021).", "The hyperfine field rests on the calculated magnetic order, leaves out its orbital and dipolar parts, and isn't given as a value. At Sb in Pd₂MnSb it was 15% too large (Phys. Rev. C 13, OSTI 7362589).", "The isomer shift is against InSb, from the density at the nucleus by a straight line that is fitted to the measured shifts of 16 sites. In our tests that line put InSb itself at +0.47 mm/s, and not at zero. How well it ranks similar crystals hasn't been tested.", "Spin–orbit coupling is left out, which can move the gradients at and beside Sb. In our tests it moved some heavy elements' by next to nothing, and Bi's in Bi₂Se₃ by over half.", "The gradients are those of the magnetic state, whose order, uneven filling of the orbitals or slight distortion can give a site a gradient or an asymmetry that the structure's symmetry forbids.", "The remaining notes are on the crystal's structure and ground state.", "r²SCAN puts the magnetic metals Cr, Fe and Co too low in energy beside many of their compounds, so one that has been made can seem unstable, most of all where that element is among its competing phases.", "r²SCAN can give a metal moments that are too large, or that the real one lacks, and can choose the wrong order."], "caution": "The crystal's structure or ground state is in some doubt; see the notes after the results.", "structure": {"cell": {"a": 4.194, "c": 10.334}, "sites": [["La", "1a", 0, 0, 0], ["La", "1b", 0.5, 0.5, 0.4836], ["Co", "2c", 0.5, 0, 0.2395], ["Co", "2c", 0.5, 0, 0.7208], ["Ge", "1a", 0, 0, 0.3487], ["Ge", "1a", 0, 0, 0.6141], ["Ge", "1b", 0.5, 0.5, 0.1358], ["Sb", "1b", 0.5, 0.5, 0.853]], "relaxed_in": "r²SCAN", "starting_structure": "a calculated one, made by putting other elements into a structure from the Materials Project or the Crystallography Open Database and relaxing it with the learned potential PET-OMat"}, "values": {"sites": {"Sb": {"isomer_shift_mm_per_s": 1.8, "quadrupole_coupling_mm_per_s": -7.04, "Vzz_1e21_V_per_m2": 16.0, "asymmetry": 0.06, "Vzz_axis": "along c", "contact_hyperfine_field_T": null}}}, "ground_state": {"method": "r²SCAN", "program": "dft", "energy_above_hull_meV_per_atom": 74, "magnetic_order": "antiferromagnetic"}, "notes_on_the_results": {"notes": ["At Sb the calculation gives a contact hyperfine field of zero.", "By Löwdin's projections, Sb's valence shell holds 1.52 s and 3.65 p electrons, of which the p orbital along the axis of Vzz holds 1.10 electrons, and the two across it 1.28 each on average. These counts move charge from anions to cations, so they compare only between sites with like neighbours, and to about 0.03 electron. In our tests an imbalance of under 0.2 electron followed the gradient poorly. In a few test crystals an s electron was worth about −19 mm/s of shift, and a p electron +1.", "The remaining notes are on the crystal's structure and ground state.", "In its magnetic order, a distortion strains the crystal by up to 1.3%, which is averaged out in the structure that is given."]}, "run_times": {"this_property": ["r²SCAN single point with electric field gradients, 2 runs (20 atoms, spin-polarised): 2.6 min (240 k-points) and 4.3 min (540 k-points) on 16 vCPUs (AMD EPYC).", "r²SCAN single point (20 atoms, 288 k-points, spin-polarised): 4.3 min on 16 vCPUs (AMD EPYC).", "Together these used 3.0 vCPU-hours."]}}